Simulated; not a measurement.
{"property": "how strain changes a point defect's energies", "host": "WC-type TaN", "formula": "TaN", "defect": "H on a site of N", "symbol": "H_N", "method": "Plane-wave PAW DFT, in a supercell of 96 sites with 5×5×4 k-points, Methfessel–Paxton smearing of 0.2 eV and the defect's own symmetry, at 0 K and without vibrations, dispersion or spin–orbit coupling. It started on that site and was rattled and relaxed, and no other site was searched. PBEsol relaxed the atoms to 0.005 eV/Å without strain, and to 0.01 at each strain of the series. r²SCAN and RPBE each moved the atoms again, without strain. Each method has its own lattice and elastic constants, and its cutoff's middle is 510 eV in PBEsol, 570 eV in r²SCAN and 510 eV in RPBE. Each relaxed cell was searched for lower electronic states of that symmetry. A strained one starts from the unstrained structure and magnetic order, so another form may come lower under strain. Dipoles come from the stress less the perfect supercell's, averaged over the defect's own symmetry.", "known_error": "On about 4×4×4 k-points the main method (PBEsol, or RPBE in Fe, Co and Ni) missed 63 measured volumes of solutes and vacancies in elemental metals by just over 25% of their mean size on average, with every clear sign right, which narrowly fails a mark that was set beforehand. It was worst in iron and for both vacancies that were checked, whose contractions came out about twice the measured ones. No compound was checked. The series' departures from straight lines depend on the k-mesh, and are unsure.", "definitions": "Strain and stress are positive in tension. The conventional cell's a lies along x and its b in the plane of x and y, and tensors are listed as xx, yy, zz, yz, xz and xy. The elastic dipole is minus the formation energy's slope in the strain, with the atoms' chemical potentials fixed. The relaxation volume is that energy's slope in the pressure, where 1 Å³ is 6.24 meV/GPa. It's the crystal's change of volume at a fixed number of sites. An atom's listed neighbours are only its nearest, and may leave out bonds that are over about a tenth longer. Under biaxial strain the crystal is a film on the named plane with a free face, and under uniaxial stress a bar along the named direction with free sides, both by linear elasticity. Slopes are for the printed orientation under each equivalent plane or direction. The series takes at each sign the one that lowers the energy most, as if the defect could turn.", "notes": ["In this host the slopes under biaxial strain or uniaxial stress may depend on the k-mesh. In three of eight repeats on a finer k-mesh in non-cubic metals, a single defect's slope under biaxial strain or uniaxial stress moved by 12 to 17%, while its volume held.", "In r²SCAN the program doubted the state or energy of the defect (carriers_across_gap).", "In RPBE the program doubted the state or energy of the defect (carriers_across_gap).", "At some strains the program doubted the state or energy of the defect (carriers_across_gap)."], "host_crystal": {"space_group": "P-6m2", "a_b_c_Å": {"PBEsol": [2.924, 2.924, 2.871], "r²SCAN": [2.936, 2.936, 2.885], "RPBE": [2.964, 2.964, 2.913]}, "volume_per_atom_Å3": {"PBEsol": 10.63, "r²SCAN": 10.77, "RPBE": 11.08}, "bulk_modulus_GPa": {"PBEsol": 359, "r²SCAN": 356, "RPBE": 319}, "elastic_constants_in_PBEsol_GPa": {"C11": 666, "C12": 216, "C13": 156, "C33": 852, "C44": 254, "C66": 225}}, "structure_in_PBEsol": {"point_group_within_0.04_Å": "mm2", "in_words": "One H has 2 Ta at 1.87 Å, and lies 0.55 Å from a site of N, which in the perfect crystal has 6 neighbours at a mean 2.22 Å.", "nearest_atoms_Å": ["H 0.00 0.00 0.00", "Ta -1.04 0.60 1.43", "Ta -1.04 0.60 -1.43"]}, "Bader_charges_and_volumes_in_PBEsol": "H -0.49 e and 4.5 Å³; the perfect host's N -1.57 e and 9.6 Å³; the perfect host's Ta +1.57 e and 11.6 Å³", "elastic_dipole_eV": {"PBEsol": [5.7, 0.3, 1.0, 0.0, 0.0, -4.6], "r²SCAN": [6.7, 0.9, 1.2, 0.0, 0.0, -5.0], "RPBE": [6.3, 1.0, 1.4, 0.0, 0.0, -4.5]}, "relaxation_volume_Å3": {"PBEsol": 1.1, "r²SCAN": 1.4, "RPBE": 1.5}, "slopes_of_the_formation_energy": {"meV_per_%_of_biaxial_strain": {"(0 0 1)": {"PBEsol": -57, "r²SCAN": -72, "RPBE": -69}}, "meV_per_%_of_strain_under_uniaxial_stress": {"[1 0 0], [0 1 0]": {"PBEsol": -55, "r²SCAN": -63, "RPBE": -58}, "[1 1 0]": {"PBEsol": 49, "r²SCAN": 48, "RPBE": 43}}}, "agreement_of_the_methods": "Each of the defect's volumes and slopes has 3 methods. Of the 4 that aren't close to zero, they agree on every sign, and their range is a median 17% of the largest size.", "series_in_PBEsol": {"hydrostatic_pressure": {"volume_change_%": [-1.5, 0.0, 1.5], "pressure_GPa": [5.57, 0.0, -5.19], "defect": {"change_in_formation_energy_meV": [32, 0, -40], "mean_distance_from_H_to_its_2_nearest_Ta_Å": [1.865, 1.867, 1.867]}}, "biaxial_strain_on_(0 0 1)": {"strain_%": [-2.0, -1.0, 0.0, 1.0, 2.0], "stress_GPa": [-17.87, -8.59, 0.0, 7.93, 15.24], "volume_change_per_unit_strain": 1.63, "defect": {"change_in_formation_energy_meV": [69, 46, 0, -67, -153], "mean_distance_from_H_to_its_2_nearest_Ta_Å": [1.877, 1.87, 1.867, 1.865, 1.865]}}, "uniaxial_stress_along_[1 0 0]_unless_another_is_named": {"strain_%": [-1.0, 0.0, 1.0], "stress_GPa": [-6.01, 0.0, 5.63], "volume_change_per_unit_strain": 0.58, "defect": {"direction": ["[1 1 0]", null, "[1 0 0]"], "change_in_formation_energy_meV": [-56, 0, -73], "mean_distance_from_H_to_its_2_nearest_Ta_Å": [1.87, 1.867, 1.877]}}}, "run_times": ["PBEsol relaxation, in the DFT code (96 atoms): 142 s on 32 vCPUs (AMD EPYC 9755).", "PBEsol relaxation and search for lower states of the perfect supercell, in the DFT code (96 atoms): 102 s on 32 vCPUs (AMD EPYC).", "PBEsol relaxation and search for lower states, in the DFT code (96 atoms): 1,318 s on 32 vCPUs (Intel Xeon).", "PBEsol relaxations and searches for lower states under strain of the perfect supercell, in the DFT code, 4 runs (96 atoms): 244 to 981 s each on 32 vCPUs (AMD EPYC, Intel Xeon).", "PBEsol relaxations and searches for lower states under strain, in the DFT code, 3 runs (96 atoms): 1,127 to 3,183 s each on 32 vCPUs (AMD EPYC 9755, Intel Xeon).", "r²SCAN relaxation and search for lower states of the perfect supercell, in the DFT code (96 atoms): 177 s on 32 vCPUs (AMD EPYC).", "r²SCAN relaxation and search for lower states, in the DFT code (96 atoms): 1,417 s on 32 vCPUs (Intel Xeon).", "RPBE relaxation and search for lower states of the perfect supercell, in the DFT code (96 atoms): 99 s on 32 vCPUs (AMD EPYC).", "RPBE relaxation and search for lower states, in the DFT code (96 atoms): 619 s on 32 vCPUs (AMD EPYC)."]}